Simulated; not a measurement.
{"formula": "CoP2", "space_group": "P2_1/c", "property": "the gap and the moments in a hybrid functional", "method": {"name": "a hybrid functional, starting from the crystal as relaxed in r²SCAN", "program": "dft", "settings": {"hybrid": "r2SCANh"}, "run_in": "r²SCANh", "as_run": ["The DFT code calculated the crystal as relaxed in r²SCAN, with no atom moved, in r²SCANh, which has 10% exact exchange at every range, with the rest of exchange and correlation from r²SCAN."], "in_general": "Bands and any moments are made self-consistent in the hybrid from the ground state's magnetic order, with atoms held and without spin–orbit coupling. The less a crystal screens, the more exact exchange it needs. In our tests against 125 nonmagnetic solids' measured gaps, HSE06 was mostly nearer where PBE0 gave under 5 eV, which averaged 0.5 too wide. PBE0 was nearer above. Beyond 6.5 eV both fell short. The DFT code gives the levels and the moments, and our own scripts find the band edges among them.", "caveats": ["If this gap lies between the filled and the empty d levels of Co, a hybrid may overstate it, since in pyrite HSE06 sets such levels over 1 eV farther apart than GW does (Zhang and Jiang, 2021, Front. Chem. 9, 747972)."]}, "notes": ["The DFT code calculated the crystal as relaxed in r²SCAN, with no atom moved, in r²SCANh, which has 10% exact exchange at every range, with the rest of exchange and correlation from r²SCAN."], "values": {"band_gap_by_r²SCANh_in_eV": 0.93}, "structure": {"cell": {"a": 5.519, "b": 5.523, "c": 5.586, "beta": 114.34}, "sites": [["Co", "4e", 0.2279, 0.0019, 0.2123], ["P", "4e", 0.1607, 0.1279, 0.8187], ["P", "4e", 0.3424, 0.6262, 0.1327]], "relaxed_in": "r²SCAN", "starting_structure": "a measured one from the Crystallography Open Database"}, "notes_on_the_results": {"notes": ["Band gap (r²SCANh): 0.93 eV, direct, at the zone-boundary point k = (0.5, 0, 0). If this gap lies between the filled and the empty d levels of Co, a hybrid may overstate it, since in pyrite HSE06 sets such levels over 1 eV farther apart than GW does (Zhang and Jiang, 2021, Front. Chem. 9, 747972). r²SCAN's own gap is 0.56 eV, from the zone-boundary point k = (0.5, 0, 0) to a point near k = (0.04, 0, 0.22), and its least direct gap is 0.58 eV. Here k is in the reciprocal axes of the conventional cell."]}, "run_times": {"this_calculation": ["r²SCANh single point (12 atoms, 90 k-points): 19 s on 16 vCPUs (AMD EPYC).", "r²SCANh single point with band energies (12 atoms, 90 k-points, bands at 12 k-points): 24 s on 16 vCPUs (AMD EPYC).", "Together these used 11 vCPU-minutes."]}}